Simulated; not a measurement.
{"formula": "BaNi2P4", "space_group": "I4/mmm", "property": "vacancy", "of": {"defect": "P vacancy", "charge": 0}, "method": {"name": "r²SCAN supercell, relaxed in a fixed cell", "program": "dft", "known_error": "In 25 pure metals the vacancy's energy was 0.3 eV from the measured one on average and up to 1.1 eV off; no alloy or metallic compound was checked, and of magnetic compounds only two oxides, whose O vacancies were 0.3 and 0.9 eV too high."}, "notes": ["It is in a supercell of 56 atoms that repeats every 10.9 Å.", "In the compound the chemical potential of P is at most its element's, and wherever it is lower, the vacancy costs less by as much."], "values": {"formation_energy_with_its_atom_put_in_its_element_eV": 1.94, "the_same_with_no_atom_moved_eV": 2.46, "element_as": "black P (space group Cmce; measured enthalpies usually start from red P or else from white P, which lies higher)", "change_of_net_moment_muB": 0.0}, "structure": {"cell": {"a": 6.538, "c": 5.744}, "sites": [["Ba", "2a", 0, 0, 0], ["Ni", "4d", 0, 0.5, 0.25], ["P", "8j", 0.257, 0.5, 0]], "relaxed_in": "r²SCAN", "starting_structure": "a calculated one from the Materials Project"}, "ground_state": {"method": "r²SCAN", "program": "dft", "energy_above_hull_meV_per_atom": 0, "magnetic_order": "none"}, "notes_on_the_results": {"notes": ["Relaxing moves the nearest atoms: 2 Ni by 0.39 Å outwards; 2 P by 0.03 Å outwards.", "A learned potential (PET-OMat) gave DFT its first guess, and found no other low minimum by pushing the atoms around this vacancy. From the undistorted crystal, DFT reached the same energy."]}, "run_times": {"this_property": ["The learned potential PET-OMat, relaxations of a supercell with a vacancy (55 atoms, 1 defect position): 37 s on 16 vCPUs (AMD EPYC).", "r²SCAN relaxation in a fixed cell, 3 runs (3×3×3 k-mesh): from 36 s (55 atoms, 5 steps) to 42 s (55 atoms, 6 steps) on 16 vCPUs (AMD EPYC), summing to 1.9 min.", "r²SCAN single point, 6 runs (55 atoms): from 19 s (3×3×3 k-mesh) to 91 s (192 k-points) on 16 vCPUs (AMD EPYC), summing to 4.8 min.", "r²SCAN single point, 2 runs (7 atoms): 5 s (6×6×6 k-mesh) and 11 s (1,536 k-points) on 4 vCPUs (AMD EPYC).", "Together these used 2.0 vCPU-hours.", "Its runs, timed or not, include those on the perfect crystal, but not any shared ones behind its element's energy."]}}